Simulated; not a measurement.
{"formula": "RbNaNpCl6", "space_group": "P-31c", "property": "effective masses", "method": {"name": "r²SCAN+rVV10 without spin–orbit coupling or phonons, as the bare bands' conductivity masses, averaged over each edge's carriers at 300 K", "program": "The DFT code and BoltzTraP2 26.3.1"}, "notes": ["A carrier's mass is the harmonic mean over directions.", "The distance to the next band is the least at one k-point, among the states within 0.1 eV of the edge.", "A density-of-states mass is that of one band with both spins which would hold as many carriers.", "Spin–orbit coupling splits a degenerate valence top, and can make the holes' density-of-states mass lighter.", "The moments are held in their order, which a real crystal may have lost at 300 K. Another order, even of nearly the same energy, can halve or double a heavy mass.", "Values are capped at 50 mₑ. A heavier mass is only rough, and the interpolation's noise can make it far too light.", "In reality an actinide's 5f bands are much changed by spin–orbit coupling and by correlation, which are left out, so the figures for any edge that is made of them are only a rough guide.", "The remaining notes are on the crystal's structure and ground state.", "A partly filled 5f shell has several states in r²SCAN, and a calculation can end in one that is up to 0.1 eV per atom above the lowest, with another gap and another ranking of the magnetic orders.", "The ground state's moments on neptunium are the spins alone, without the orbital moments that spin–orbit coupling brings. The real moments on neptunium, and their order, may be quite different, or they may vanish.", "r²SCAN puts the filled 5f levels of neptunium too high and the empty ones too low, so the real gap may be much wider than r²SCAN's, as it was by 1.5 to 2 eV in our tests of three dioxides.", "With spin–orbit coupling a gap in r²SCAN+rVV10 is usually too narrow, so it needn't be nearer the real one than the gap without.", "r²SCAN+rVV10 can choose the wrong magnetic order, or give one to a crystal that really has none."], "caution": "Some of these results are doubtful; see the notes after them.", "structure": {"cell": {"a": 7.054, "c": 13.62}, "sites": [["Rb", "2b", 0, 0, 0], ["Na", "2c", "1/3", "2/3", 0.25], ["Np", "2d", "2/3", "1/3", 0.25], ["Cl", "12i", 0.0173, 0.3792, 0.6394]], "relaxed_in": "r²SCAN+rVV10", "starting_structure": "a calculated one from the Alexandria database"}, "values": {"electron_mass_mₑ": "over 50", "electron_masses_by_direction_mₑ": {"in the ab plane": "over 50", "along c": "over 50"}, "electron_density_of_states_mass_mₑ": 23, "effective_density_of_conduction_states_at_300_K_per_cm3": 2.8e+21, "conduction_bottom_at": "M", "distance_to_the_next_conduction_band_of_its_spin_eV": 0.0, "distance_to_the_conduction_bottom_of_the_other_spin_eV": 0.47, "hole_mass_mₑ": "over 50", "hole_masses_by_direction_mₑ": {"in the ab plane": "over 50", "along c": 44}, "hole_density_of_states_mass_mₑ": 21, "effective_density_of_valence_states_at_300_K_per_cm3": 2.3e+21, "valence_top_at": "Γ", "distance_to_the_next_valence_band_of_its_spin_eV": 0.0, "distance_to_the_valence_top_of_the_other_spin_eV": 1.21}, "ground_state": {"method": "r²SCAN+rVV10", "program": "dft", "energy_above_hull_meV_per_atom": 21, "magnetic_order": "ferromagnetic", "kind_of_order_is_decided_in_this_method": false}, "notes_on_the_results": {"notes": ["The conduction band comes within 0.02 eV of its bottom at Γ too.", "Electrons, whose edge lies at M: 76 mₑ in the ab plane and 120 along c, with a harmonic mean of 87. Their band comes within 0.02 eV of that edge at Γ, where the gap counts as direct. Their density-of-states mass, that of one band with both spins which would hold as many carriers as all their valleys do, is 23.2 mₑ. At the edge's own wavevector, the next band of its spin lies 0.01 eV higher. Among the states within 0.1 eV of the edge, that vertical distance falls to zero. The other spin's edge lies about 0.47 eV higher.", "Holes, whose edge lies at Γ: 120 mₑ in the ab plane and 43.6 along c, with a harmonic mean of 77. Their density-of-states mass, that of one band with both spins which would hold as many carriers as all their valleys do, is 20.6 mₑ. Two bands of one spin meet at the edge, to within 5 meV. The other spin's edge lies about 1.21 eV lower.", "The gap of these bands, 1.88 eV, is well under HSE06's, 3.72, so their edges may be other states than the real ones, or have other shapes.", "The interpolation failed our checks on a uniform k-mesh of 108 points, so these masses are from one of 324, with any finer points near the band edges.", "A check of the slopes at some points suggests that the interpolation makes the holes about 9% too heavy.", "The remaining notes are on the crystal's structure and ground state.", "The magnetic order is undecided, since the lowest states are too close to rank with confidence. The spins lie 7.1 Å or more apart and hardly couple, so they would be paramagnetic at all but the lowest temperatures."], "on_the_method": {"known_error": "We have no test on magnets or on bands as narrow as its electrons' and holes', whose masses depend strongly on the functional, and whose real carriers often hop as small polarons."}}, "run_times": {"this_property": ["r²SCAN+rVV10 single point with band energies, 9 runs (18 atoms, 75 k-points, spin-polarised): from 33 s (bands at 17 k-points) to 3.3 min (bands at 320 k-points) on 16 vCPUs, summing to 12 min.", "BoltzTraP2, band interpolation and Boltzmann transport, 2 runs (18 atoms, 16 bands): 4 s (20 irreducible k-points) and 5 s (80 irreducible k-points) on 4 vCPUs (AMD EPYC).", "Together these used 3.2 vCPU-hours."]}}